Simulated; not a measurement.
{"formula": "TeSO4", "space_group": "Cc", "property": "refractive index and optical absorption", "method": {"name": "r²SCAN by independent particles, moved to HSE06's gap, without excitons, local fields, phonons or spin–orbit coupling", "program": "dft", "known_error": "In our tests on 54 crystals with direct gaps over 1.2 eV, it missed the refractive index measured below the gap by 3% on average, while Abbe numbers were about a quarter too high, and absorption near the edge was often only half the measured."}, "notes": ["If p, d or f levels of Te form a band edge, spin–orbit coupling mixes them, which can brighten a weak or forbidden transition, though not one that parity forbids.", "Coordinates of k are in the reciprocal axes of the conventional cell.", "The remaining notes are on the crystal's structure and ground state.", "The gap in r²SCAN is typically 20 to 30% too narrow, by our tests.", "With spin–orbit coupling a gap in r²SCAN is usually too narrow, so it needn't be nearer the real one than the gap without."], "caution": "Some of these results are doubtful; see the notes after them.", "structure": {"cell": {"a": 7.761, "b": 12.311, "c": 4.414, "beta": 120.8}, "sites": [["Te", "4a", 0, 0.1126, 0], ["S", "4a", 0.0228, 0.3736, 0.2621], ["O", "4a", -0.0015, 0.2534, 0.3208], ["O", "4a", 0.2083, 0.368, 0.1815], ["O", "4a", 0.3569, 0.0963, 0.401], ["O", "4a", 0.4788, 0.451, 0.8715]], "relaxed_in": "r²SCAN", "starting_structure": "a calculated one from the Alexandria database"}, "values": {"refractive_index_at_long_wavelengths": 1.98, "electronic_permittivity": 3.92, "refractive_index_at_589_nm": 2.04, "refractive_index_at_589_nm_by_polarisation": {"at 15° from c": 1.91, "along b": 2.1, "at 46° from a": 2.1}, "birefringence_at_long_wavelengths": 0.16, "birefringence_at_589_nm": 0.183, "abbe_number": 24, "onset_of_direct_absorption_at_1_per_μm_eV": 4.55, "onset_above_band_gap_eV": 0.36, "onset_of_direct_absorption_at_10_per_μm_eV": 4.66, "direct_absorption_at_589_nm_per_μm": 0, "efficiency_of_an_ideal_solar_cell_0.5_μm_thick_by_direct_absorption_percent": 0.0}, "ground_state": {"method": "r²SCAN", "program": "dft", "energy_above_hull_meV_per_atom": 90, "magnetic_order": "none"}, "notes_on_the_results": {"notes": ["Every transition is moved up by 0.86 eV, which makes the least direct gap 4.55 eV, as in HSE06. The band gap in HSE06 is 4.19 eV, and without phonons nothing is absorbed between the two.", "The transition across r²SCAN's least direct gap, at a point near k = (0, 0.25, 0.39), is weak: its Kane energy 2|p|²/m is 0.62 eV, as a mean over polarisations. The first transition at that point whose mean Kane energy is 1 eV or more lies 0.93 eV higher.", "Up to 12 eV, the mean ε₂, smoothed, has peaks of 6.3 at 5.7 eV, 4.6 at 7.4 eV and 2.8 at 10.5 eV.", "Spin–orbit coupling, which is left out, narrows the least direct gap by 0.16 eV, and may move the onsets by as much.", "The onsets share the error of HSE06's gap. In our tests on crystals other than halides to which it gave 4 to 6 eV, HSE06 missed 14 measured band gaps by 0.4 eV on average, nearly always too narrow, and 28 edges of absorption by as much, either way."]}, "run_times": {"this_property": ["HSE06 single point with band energies (12 atoms, 36 k-points, bands at 6 k-points): 24 s on 16 vCPUs (AMD EPYC).", "r²SCAN single point with independent-particle optics, 2 runs (12 atoms, 112 k-points): 23 s (1 k-point for the optics, 22 empty bands) and 5.2 min (39 empty bands) on 4 vCPUs (AMD EPYC).", "Together these used 29 vCPU-minutes."]}}